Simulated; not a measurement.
{"formula": "BaNdZn3GaO7", "space_group": "P6_3mc", "property": "orbital make-up of the electronic states", "method": {"name": "r²SCAN, with Löwdin's projections of the states", "program": "our DFT code", "known_error": "In our tests on 61 crystals, our DFT code and VASP agreed within 0.05 eV on a centre and 1 point on a share nine times in ten, but another choice of orbitals often changes a share by 10 to 60% of itself, and typically moves a centre by 0.1 eV, or by 0.3 for an early metal's d and 0.7 for a metal's p."}, "notes": ["Our DFT code projects the states on free atoms' orbitals, made orthogonal by Löwdin's method, and our own script averages over energy, so counts and shares are approximate.", "A shell's centre is the mean energy of the middle 80% of its filled states, over all its element's atoms, and its marks are the means around their 10% and 90% points. Its count includes its share of the bonds, so a formally empty shell has one too.", "What a shell has below the lowest energy that is counted, as in the 2s bands of N, O and F, is left out, so its count can be short.", "In our tests against measurement (in arXiv:1505.05245 and arXiv:2007.11150), r²SCAN put the d states of Zn and Cd 1.6 to 3.2 eV too high.", "Energies are from the valence-band top, and states are counted down to −12 eV, or −17 for Ba 5p, Zn 3d and Ga 4s. A shell may have gaps between its marks, so its centre is a mean and needn't be a level. Weight in a distant band can pull a mark far out, and the centre too.", "The shares of the highest filled and the lowest empty state are means over any states that are degenerate with them. Those within 0.3 eV can differ, since a flatter band nearby can outweigh that state.", "The empty d shell of Ba is projected on for the shares, and not for the counts.", "The d shells of Ba and Nd are wide enough to take in part of the neighbours' states, so their weight in the filled states can be too high.", "These states are calculated without spin–orbit coupling, which would split Ba 5p.", "The remaining notes are on the crystal's structure and ground state.", "Nd is calculated as trivalent, with its 4f electrons held in the core, so their moment and levels are left out. Its PAW file is pslibrary's, regenerated with an added f projector that was set by agreement with VASP.", "The gap in r²SCAN is usually too narrow, but the 4f levels that are left out, above all Pr's and Tb's, can really lie inside a wide gap, and make the real one narrower still."], "caution": "Some of these results are doubtful; see the notes after them.", "values": {"filled_shells": {"Ba 5p": {"electrons_per_atom": 5.9, "centre_eV": -11.55, "lower_mark_eV": -11.6, "upper_mark_eV": -11.5}, "Nd 5d": {"electrons_per_atom": 1.2, "centre_eV": -2.64, "lower_mark_eV": -5.1, "upper_mark_eV": -0.9}, "Zn 3d": {"electrons_per_atom": 9.9, "centre_eV": -4.33, "lower_mark_eV": -5.2, "upper_mark_eV": -1.8}, "Ga 4s": {"electrons_per_atom": 0.5, "centre_eV": -5.65, "lower_mark_eV": -7.8, "upper_mark_eV": -3.5}, "Ga 4p": {"electrons_per_atom": 0.8, "centre_eV": -3.59, "lower_mark_eV": -5.4, "upper_mark_eV": -1.7}, "O 2p": {"electrons_per_atom": 5.2, "centre_eV": -2.21, "lower_mark_eV": -5.0, "upper_mark_eV": -0.5}}, "shares_within_0.3_eV_of_the_valence_band_top_percent": {"O 2p": 78, "Zn 3d": 18, "Nd 5d": 1, "Ba 5d": 1, "the rest": 3}, "shares_within_0.3_eV_of_the_conduction_band_bottom_percent": {"O 2p": 9, "Ga 4s": 6, "Ga 4p": 1, "the rest": 84}, "shares_of_the_highest_filled_state_percent": {"O 2p": 79, "Zn 3d": 19, "Ba 5d": 1, "the rest": 2}, "shares_of_the_lowest_empty_state_percent": {"Ga 4s": 6, "O 2p": 5, "Ga 4p": 1, "the rest": 88}}, "structure": {"cell": {"a": 6.419, "c": 10.514}, "sites": [["Ba", "2b", "1/3", "2/3", 0], ["Nd", "2b", "1/3", "2/3", 0.3438], ["Zn", "6c", 0.1692, 0.8308, 0.6562], ["Ga", "2a", 0, 0, 0.4068], ["O", "2a", 0, 0, 0.2282], ["O", "6c", 0.1549, 0.8451, 0.4673], ["O", "6c", 0.4945, 0.5055, 0.199]], "relaxed_in": "r²SCAN", "starting_structure": "a calculated one from the Open Quantum Materials Database"}, "ground_state": {"method": "r²SCAN", "program": "our DFT code", "energy_above_hull_meV_per_atom": 5, "magnetic_order_without_4f_moments": "none"}, "notes_on_the_results": {"notes": ["The highest energy at which Ba 5p holds most of the states is −11.44 eV, and the next band begins 5.15 eV above that.", "The rest of the states lies in shells that aren't named, such as most elements' outer s, or in no orbital, as between the atoms. At the conduction-band bottom it is so large that the named shells are a poor description. Most metals' empty p shells aren't projected on, so their neighbours' counts and shares take in part of that weight."]}, "run_times": {"this_property": ["Our DFT code, r²SCAN single point with density of states, 2 runs (26 atoms, 75 k-points, 600-point k-mesh for the density of states): 49 to 52 s each on 16 vCPUs (AMD EPYC).", "Of these, the runs added for the analysis of the shells (methods run: r²SCAN) used 13 vCPU-minutes.", "Of these, the runs added for the analysis of the band edges (methods run: r²SCAN) used 14 vCPU-minutes.", "A calculation may also rest on runs that weren't added for it."]}}